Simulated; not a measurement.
{"formula": "K2NaNpO5", "space_group": "Immm", "property": "Mössbauer parameters", "of": {"nucleus": "237Np"}, "method": {"name": "r²SCAN", "program": "dft", "known_error": "In our tests its isomer shifts missed 6 measured ones by 6 mm/s on average, of a range of 92."}, "notes": ["The parameters are for atoms at rest. They are calculated with harder PAW data than usual. Velocities are for the γ ray of 59.54 keV. The coupling is eQVzz, for the ground level's tabulated quadrupole moment Q of +3886 mb (Stone, IAEA, INDC(NDS)-0833, 2021).", "The isomer shift is against NpAl₂, from the density at the nucleus by a straight line that is fitted to the measured shifts of 6 sites. So few sites, of which only one is in a metal, make the known error itself unsure. The one of Np(VI) was missed by 16 mm/s when it was left out of the fit. We haven't compared this nucleus's calculated couplings with measured ones.", "Spin–orbit coupling is left out, which can move the gradients at and beside Np. In our tests it moved some heavy elements' by next to nothing, and Bi's in Bi₂Se₃ by over half.", "The remaining notes are on the crystal's structure and ground state.", "Where empty 5f levels set the gap, that in r²SCAN can be far narrower than a hybrid functional's, and we haven't tested it against measurement.", "With spin–orbit coupling a gap in r²SCAN is usually too narrow, so it needn't be nearer the real one than the gap without."], "values": {"sites": {"Np": {"isomer_shift_mm_per_s": -83, "quadrupole_coupling_mm_per_s": -103.13, "Vzz_1e21_V_per_m2": -52.7, "asymmetry": 0.09, "Vzz_axis": "along a (towards a neighbouring O)"}}}, "structure": {"cell": {"a": 4.282, "b": 5.908, "c": 12.493}, "sites": [["K", "4i", 0, 0, 0.2787], ["Na", "2b", 0, 0.5, 0.5], ["Np", "2d", 0.5, 0, 0.5], ["O", "2c", 0.5, 0.5, 0], ["O", "8l", 0, 0.2696, 0.1112]], "relaxed_in": "r²SCAN", "starting_structure": "a calculated one from the Alexandria database"}, "ground_state": {"method": "r²SCAN", "program": "dft", "energy_above_hull_meV_per_atom": 98, "magnetic_order": "none"}, "run_times": {"this_property": ["r²SCAN single point with electric field gradients (9 atoms, 243 k-points, 800 eV cutoff): 67 s on 4 vCPUs (Intel Xeon)."]}}